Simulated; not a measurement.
{"series": "Core levels of the products of the adsorption of SiMe3Cl on hexagonal La₂O₃(0001)", "what_changes": "how the surface is ended", "about": "These values are gathered from the members' own records, and the series may have further members that aren't given here. A pair of members is compared in the methods that have both. The methods disagree on it if two put it in opposite orders, each by more than any stated margin, and it's otherwise too close to tell if one is within that margin. Signs are counted likewise. A percentage is null where the mean size is within the margin. Agreement between methods doesn't show that they're right.", "quantities": [{"quantity": "Si 2p3/2 binding energy from the clean face's vacuum level, in eV", "methods_and_checks": ["Plane-wave PAW DFT in VASP 6.6.1, as the difference of total energies with and without a core hole, corrected on a surface for the hole's periodic images. Each functional takes the same structure, which r²SCAN+rVV10 in our DFT code relaxed, mostly from a learned potential's proposal. Each element's binding energies are tied to one measured line, so the functionals' agreement on their size shows little, and it's their changes between members that test them. The runs have a frozen core, and on our test molecules r²SCAN's 2p shifts of Al, Si, P and S were on average 6 to 7% larger than all-electron PySCF's, by up to 0.6 eV, and some metals' were off by as large a share or more. A small shift whose initial- and final-state parts nearly cancel can be off by a larger one. A member with unlike atoms of an element gives the sort that its note names. Unless the quantity names an element, that atom can be of another element from one member to the next, as the one that binds comes first. Outside metals each face has its own zero, its vacuum level, so a change of binding energy between faces includes that of their potentials, and spectra wouldn't show it as it stands. Members can differ in their site and coverage, and their own records have the known errors."], "members": [{"member": "bare hexagonal La₂O₃(0001)", "note": "2p3/2 of Si in C3H9Si, bonded to 3 C, and to O of the surface; its own record has a doubt; its sort is unchecked against measurements. Its energy was slow to settle, as La₂O₃'s is without a hole too.", "r²SCAN": 105.5, "HSE06": 105.56, "PBEsol": 105.42}, {"member": "hydroxylated hexagonal La₂O₃(0001), with 10.0 OH per nm²", "note": "2p3/2 of Si in C3H9Si, bonded to 3 C, and to O of the surface; its own record has a doubt; its sort is unchecked against measurements. Its energy was slow to settle, as La₂O₃'s is without a hole too.", "r²SCAN": 104.28, "HSE06": 104.3, "PBEsol": 104.22}], "agreement": {"margin": 0.1, "all methods": {"on_each_member's_sign": {"agree": 2, "disagree": 0}, "on_each_pair's_order": {"agree": 1, "disagree": 0}}, "HSE06 against r²SCAN": {"on_each_member's_sign": {"agree": 2, "disagree": 0}, "on_each_pair's_order": {"agree": 1, "disagree": 0}, "mean_difference": 0.04, "mean_absolute_difference_as_percent_of_the_mean_size": 0.0, "mean_absolute_difference_in_changes_between_members_as_percent_of_their_mean_size": 3.3}, "PBEsol against r²SCAN": {"on_each_member's_sign": {"agree": 2, "disagree": 0}, "on_each_pair's_order": {"agree": 1, "disagree": 0}, "mean_difference": -0.07, "mean_absolute_difference_as_percent_of_the_mean_size": 0.1, "mean_absolute_difference_in_changes_between_members_as_percent_of_their_mean_size": 1.6}}}, {"quantity": "shift from free SiMe3Cl's Si bonded to 3 C and Cl, in eV", "methods_and_checks": ["Plane-wave PAW DFT in VASP 6.6.1, as the difference of total energies with and without a core hole, corrected on a surface for the hole's periodic images. Each functional takes the same structure, which r²SCAN+rVV10 in our DFT code relaxed, mostly from a learned potential's proposal. Each element's binding energies are tied to one measured line, so the functionals' agreement on their size shows little, and it's their changes between members that test them. The runs have a frozen core, and on our test molecules r²SCAN's 2p shifts of Al, Si, P and S were on average 6 to 7% larger than all-electron PySCF's, by up to 0.6 eV, and some metals' were off by as large a share or more. A small shift whose initial- and final-state parts nearly cancel can be off by a larger one. A member with unlike atoms of an element gives the sort that its note names. Unless the quantity names an element, that atom can be of another element from one member to the next, as the one that binds comes first. Outside metals each face has its own zero, its vacuum level, so a change of binding energy between faces includes that of their potentials, and spectra wouldn't show it as it stands. Members can differ in their site and coverage, and their own records have the known errors."], "members": [{"member": "bare hexagonal La₂O₃(0001)", "note": "2p3/2 of Si in C3H9Si, bonded to 3 C, and to O of the surface; counted from free SiMe3Cl's Si bonded to 3 C and Cl; its own record has a doubt; its sort is unchecked against measurements. Its energy was slow to settle, as La₂O₃'s is without a hole too.", "r²SCAN": -1.42, "HSE06": -1.39, "PBEsol": -1.47}, {"member": "hydroxylated hexagonal La₂O₃(0001), with 10.0 OH per nm²", "note": "2p3/2 of Si in C3H9Si, bonded to 3 C, and to O of the surface; counted from free SiMe3Cl's Si bonded to 3 C and Cl; its own record has a doubt; its sort is unchecked against measurements. Its energy was slow to settle, as La₂O₃'s is without a hole too.", "r²SCAN": -2.64, "HSE06": -2.65, "PBEsol": -2.68}], "agreement": {"margin": 0.1, "all methods": {"on_each_member's_sign": {"agree": 2, "disagree": 0}, "on_each_pair's_order": {"agree": 1, "disagree": 0}}, "HSE06 against r²SCAN": {"on_each_member's_sign": {"agree": 2, "disagree": 0}, "on_each_pair's_order": {"agree": 1, "disagree": 0}, "mean_difference": 0.01, "mean_absolute_difference_as_percent_of_the_mean_size": 1.0, "mean_absolute_difference_in_changes_between_members_as_percent_of_their_mean_size": 3.3}, "PBEsol against r²SCAN": {"on_each_member's_sign": {"agree": 2, "disagree": 0}, "on_each_pair's_order": {"agree": 1, "disagree": 0}, "mean_difference": -0.045, "mean_absolute_difference_as_percent_of_the_mean_size": 2.2, "mean_absolute_difference_in_changes_between_members_as_percent_of_their_mean_size": 0.8}}}, {"quantity": "Cl 2p3/2 binding energy from the clean face's vacuum level, in eV", "methods_and_checks": ["Plane-wave PAW DFT in VASP 6.6.1, as the difference of total energies with and without a core hole, corrected on a surface for the hole's periodic images. Each functional takes the same structure, which r²SCAN+rVV10 in our DFT code relaxed, mostly from a learned potential's proposal. Each element's binding energies are tied to one measured line, so the functionals' agreement on their size shows little, and it's their changes between members that test them. The runs have a frozen core, and on our test molecules r²SCAN's 2p shifts of Al, Si, P and S were on average 6 to 7% larger than all-electron PySCF's, by up to 0.6 eV, and some metals' were off by as large a share or more. A small shift whose initial- and final-state parts nearly cancel can be off by a larger one. A member with unlike atoms of an element gives the sort that its note names. Unless the quantity names an element, that atom can be of another element from one member to the next, as the one that binds comes first. Outside metals each face has its own zero, its vacuum level, so a change of binding energy between faces includes that of their potentials, and spectra wouldn't show it as it stands. Members can differ in their site and coverage, and their own records have the known errors."], "members": [{"member": "bare hexagonal La₂O₃(0001)", "note": "2p3/2 of Cl, bonded to 3 La of the surface; its own record has a doubt; its sort is unchecked against measurements. Its energy was slow to settle, as La₂O₃'s is without a hole too.", "r²SCAN": 202.37, "HSE06": 202.37, "PBEsol": 202.44}, {"member": "hydroxylated hexagonal La₂O₃(0001), with 10.0 OH per nm²", "note": "2p3/2 of Cl, bonded to 2 La of the surface; its own record has a doubt; its sort is unchecked against measurements. Its energy was slow to settle, as La₂O₃'s is without a hole too.", "r²SCAN": 201.43, "HSE06": 201.39, "PBEsol": 201.51}], "agreement": {"margin": 0.1, "all methods": {"on_each_member's_sign": {"agree": 2, "disagree": 0}, "on_each_pair's_order": {"agree": 1, "disagree": 0}}, "HSE06 against r²SCAN": {"on_each_member's_sign": {"agree": 2, "disagree": 0}, "on_each_pair's_order": {"agree": 1, "disagree": 0}, "mean_difference": -0.02, "mean_absolute_difference_as_percent_of_the_mean_size": 0.0, "mean_absolute_difference_in_changes_between_members_as_percent_of_their_mean_size": 4.3}, "PBEsol against r²SCAN": {"on_each_member's_sign": {"agree": 2, "disagree": 0}, "on_each_pair's_order": {"agree": 1, "disagree": 0}, "mean_difference": 0.075, "mean_absolute_difference_as_percent_of_the_mean_size": 0.0, "mean_absolute_difference_in_changes_between_members_as_percent_of_their_mean_size": 1.1}}}, {"quantity": "shift from free SiMe3Cl's Cl bonded to Si, in eV", "methods_and_checks": ["Plane-wave PAW DFT in VASP 6.6.1, as the difference of total energies with and without a core hole, corrected on a surface for the hole's periodic images. Each functional takes the same structure, which r²SCAN+rVV10 in our DFT code relaxed, mostly from a learned potential's proposal. Each element's binding energies are tied to one measured line, so the functionals' agreement on their size shows little, and it's their changes between members that test them. The runs have a frozen core, and on our test molecules r²SCAN's 2p shifts of Al, Si, P and S were on average 6 to 7% larger than all-electron PySCF's, by up to 0.6 eV, and some metals' were off by as large a share or more. A small shift whose initial- and final-state parts nearly cancel can be off by a larger one. A member with unlike atoms of an element gives the sort that its note names. Unless the quantity names an element, that atom can be of another element from one member to the next, as the one that binds comes first. Outside metals each face has its own zero, its vacuum level, so a change of binding energy between faces includes that of their potentials, and spectra wouldn't show it as it stands. Members can differ in their site and coverage, and their own records have the known errors."], "members": [{"member": "bare hexagonal La₂O₃(0001)", "note": "2p3/2 of Cl, bonded to 3 La of the surface; counted from free SiMe3Cl's Cl bonded to Si; its own record has a doubt; its sort is unchecked against measurements. Its energy was slow to settle, as La₂O₃'s is without a hole too.", "r²SCAN": -2.96, "HSE06": -2.93, "PBEsol": -2.89}, {"member": "hydroxylated hexagonal La₂O₃(0001), with 10.0 OH per nm²", "note": "2p3/2 of Cl, bonded to 2 La of the surface; counted from free SiMe3Cl's Cl bonded to Si; its own record has a doubt; its sort is unchecked against measurements. Its energy was slow to settle, as La₂O₃'s is without a hole too.", "r²SCAN": -3.89, "HSE06": -3.91, "PBEsol": -3.81}], "agreement": {"margin": 0.1, "all methods": {"on_each_member's_sign": {"agree": 2, "disagree": 0}, "on_each_pair's_order": {"agree": 1, "disagree": 0}}, "HSE06 against r²SCAN": {"on_each_member's_sign": {"agree": 2, "disagree": 0}, "on_each_pair's_order": {"agree": 1, "disagree": 0}, "mean_difference": 0.005, "mean_absolute_difference_as_percent_of_the_mean_size": 0.7, "mean_absolute_difference_in_changes_between_members_as_percent_of_their_mean_size": 5.4}, "PBEsol against r²SCAN": {"on_each_member's_sign": {"agree": 2, "disagree": 0}, "on_each_pair's_order": {"agree": 1, "disagree": 0}, "mean_difference": 0.075, "mean_absolute_difference_as_percent_of_the_mean_size": 2.2, "mean_absolute_difference_in_changes_between_members_as_percent_of_their_mean_size": 1.1}}}, {"quantity": "C 1s binding energy from the clean face's vacuum level, in eV", "methods_and_checks": ["Plane-wave PAW DFT in VASP 6.6.1, as the difference of total energies with and without a core hole, corrected on a surface for the hole's periodic images. Each functional takes the same structure, which r²SCAN+rVV10 in our DFT code relaxed, mostly from a learned potential's proposal. Each element's binding energies are tied to one measured line, so the functionals' agreement on their size shows little, and it's their changes between members that test them. The runs have a frozen core, and on our test molecules r²SCAN's 2p shifts of Al, Si, P and S were on average 6 to 7% larger than all-electron PySCF's, by up to 0.6 eV, and some metals' were off by as large a share or more. A small shift whose initial- and final-state parts nearly cancel can be off by a larger one. A member with unlike atoms of an element gives the sort that its note names. Unless the quantity names an element, that atom can be of another element from one member to the next, as the one that binds comes first. Outside metals each face has its own zero, its vacuum level, so a change of binding energy between faces includes that of their potentials, and spectra wouldn't show it as it stands. Members can differ in their site and coverage, and their own records have the known errors."], "members": [{"member": "bare hexagonal La₂O₃(0001)", "note": "1s of C in C3H9Si, bonded to 3 H and Si; its own record has a doubt; its sort is unchecked against measurements. Its energy was slow to settle, as La₂O₃'s is without a hole too.", "r²SCAN": 288.98, "HSE06": 289.04, "PBEsol": 288.97}, {"member": "hydroxylated hexagonal La₂O₃(0001), with 10.0 OH per nm²", "note": "1s of C in C3H9Si, bonded to 3 H and Si; its own record has a doubt; its sort is unchecked against measurements. Its energy was slow to settle, as La₂O₃'s is without a hole too.", "r²SCAN": 287.84, "HSE06": 287.88, "PBEsol": 287.83}], "agreement": {"margin": 0.1, "all methods": {"on_each_member's_sign": {"agree": 2, "disagree": 0}, "on_each_pair's_order": {"agree": 1, "disagree": 0}}, "HSE06 against r²SCAN": {"on_each_member's_sign": {"agree": 2, "disagree": 0}, "on_each_pair's_order": {"agree": 1, "disagree": 0}, "mean_difference": 0.05, "mean_absolute_difference_as_percent_of_the_mean_size": 0.0, "mean_absolute_difference_in_changes_between_members_as_percent_of_their_mean_size": 1.8}, "PBEsol against r²SCAN": {"on_each_member's_sign": {"agree": 2, "disagree": 0}, "on_each_pair's_order": {"agree": 1, "disagree": 0}, "mean_difference": -0.01, "mean_absolute_difference_as_percent_of_the_mean_size": 0.0, "mean_absolute_difference_in_changes_between_members_as_percent_of_their_mean_size": 0.0}}}, {"quantity": "shift from free SiMe3Cl's C bonded to 3 H and Si, in eV", "methods_and_checks": ["Plane-wave PAW DFT in VASP 6.6.1, as the difference of total energies with and without a core hole, corrected on a surface for the hole's periodic images. Each functional takes the same structure, which r²SCAN+rVV10 in our DFT code relaxed, mostly from a learned potential's proposal. Each element's binding energies are tied to one measured line, so the functionals' agreement on their size shows little, and it's their changes between members that test them. The runs have a frozen core, and on our test molecules r²SCAN's 2p shifts of Al, Si, P and S were on average 6 to 7% larger than all-electron PySCF's, by up to 0.6 eV, and some metals' were off by as large a share or more. A small shift whose initial- and final-state parts nearly cancel can be off by a larger one. A member with unlike atoms of an element gives the sort that its note names. Unless the quantity names an element, that atom can be of another element from one member to the next, as the one that binds comes first. Outside metals each face has its own zero, its vacuum level, so a change of binding energy between faces includes that of their potentials, and spectra wouldn't show it as it stands. Members can differ in their site and coverage, and their own records have the known errors."], "members": [{"member": "bare hexagonal La₂O₃(0001)", "note": "1s of C in C3H9Si, bonded to 3 H and Si; counted from free SiMe3Cl's C bonded to 3 H and Si; its own record has a doubt; its sort is unchecked against measurements. Its energy was slow to settle, as La₂O₃'s is without a hole too.", "r²SCAN": -1.17, "HSE06": -1.12, "PBEsol": -1.23}, {"member": "hydroxylated hexagonal La₂O₃(0001), with 10.0 OH per nm²", "note": "1s of C in C3H9Si, bonded to 3 H and Si; counted from free SiMe3Cl's C bonded to 3 H and Si; its own record has a doubt; its sort is unchecked against measurements. Its energy was slow to settle, as La₂O₃'s is without a hole too.", "r²SCAN": -2.3, "HSE06": -2.29, "PBEsol": -2.37}], "agreement": {"margin": 0.1, "all methods": {"on_each_member's_sign": {"agree": 2, "disagree": 0}, "on_each_pair's_order": {"agree": 1, "disagree": 0}}, "HSE06 against r²SCAN": {"on_each_member's_sign": {"agree": 2, "disagree": 0}, "on_each_pair's_order": {"agree": 1, "disagree": 0}, "mean_difference": 0.03, "mean_absolute_difference_as_percent_of_the_mean_size": 1.7, "mean_absolute_difference_in_changes_between_members_as_percent_of_their_mean_size": 3.5}, "PBEsol against r²SCAN": {"on_each_member's_sign": {"agree": 2, "disagree": 0}, "on_each_pair's_order": {"agree": 1, "disagree": 0}, "mean_difference": -0.065, "mean_absolute_difference_as_percent_of_the_mean_size": 3.7, "mean_absolute_difference_in_changes_between_members_as_percent_of_their_mean_size": 0.9}}}, {"quantity": "shift from the substrate's own line, of a surface atom that the species has changed, in eV", "methods_and_checks": ["Plane-wave PAW DFT in VASP 6.6.1, as the difference of total energies with and without a core hole, corrected on a surface for the hole's periodic images. Each functional takes the same structure, which r²SCAN+rVV10 in our DFT code relaxed, mostly from a learned potential's proposal. Each element's binding energies are tied to one measured line, so the functionals' agreement on their size shows little, and it's their changes between members that test them. The runs have a frozen core, and on our test molecules r²SCAN's 2p shifts of Al, Si, P and S were on average 6 to 7% larger than all-electron PySCF's, by up to 0.6 eV, and some metals' were off by as large a share or more. A small shift whose initial- and final-state parts nearly cancel can be off by a larger one. A member with unlike atoms of an element gives the sort that its note names. Unless the quantity names an element, that atom can be of another element from one member to the next, as the one that binds comes first. Outside metals each face has its own zero, its vacuum level, so a change of binding energy between faces includes that of their potentials, and spectra wouldn't show it as it stands. Members can differ in their site and coverage, and their own records have the known errors."], "members": [{"member": "bare hexagonal La₂O₃(0001)", "note": "1s of surface O bonded to 3 La, and to Si of the species; its own record has a doubt; its sort is unchecked against measurements. Its energy was slow to settle, as La₂O₃'s is without a hole too.", "r²SCAN": 2.09, "HSE06": 2.16, "PBEsol": 1.88}, {"member": "hydroxylated hexagonal La₂O₃(0001), with 10.0 OH per nm²", "note": "1s of surface O bonded to 3 La, and to Si of the species; its own record has a doubt; its sort is unchecked against measurements. Its energy was slow to settle, as La₂O₃'s is without a hole too.", "r²SCAN": 1.69, "HSE06": 1.72, "PBEsol": 1.52}], "agreement": {"margin": 0.1, "all methods": {"on_each_member's_sign": {"agree": 2, "disagree": 0}, "on_each_pair's_order": {"agree": 1, "disagree": 0}}, "HSE06 against r²SCAN": {"on_each_member's_sign": {"agree": 2, "disagree": 0}, "on_each_pair's_order": {"agree": 1, "disagree": 0}, "mean_difference": 0.05, "mean_absolute_difference_as_percent_of_the_mean_size": 2.6, "mean_absolute_difference_in_changes_between_members_as_percent_of_their_mean_size": 10.0}, "PBEsol against r²SCAN": {"on_each_member's_sign": {"agree": 2, "disagree": 0}, "on_each_pair's_order": {"agree": 1, "disagree": 0}, "mean_difference": -0.19, "mean_absolute_difference_as_percent_of_the_mean_size": 10.1, "mean_absolute_difference_in_changes_between_members_as_percent_of_their_mean_size": 10.0}}}]}